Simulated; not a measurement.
{"series": "The residual resistivity of amorphous W–Si–C with W:Si about 4:1", "what_changes": "the share of C", "about": "These values are gathered from the members' own records, and the series may have further members that aren't given here. A pair of members is compared in the methods that have both. The methods disagree on it if two put it in opposite orders, each by more than any stated margin, and it's otherwise too close to tell if one is within that margin. Signs are counted likewise. A percentage is null where the mean size is within the margin. Agreement between methods doesn't show that they're right.", "quantities": [{"quantity": "the residual resistivity, in µΩ·cm", "methods_and_checks": ["The Kubo–Greenwood formula on plane-wave DFT in VASP, with our own extrapolation from an added scattering rate η to none, in three glasses of about 140 atoms that a learned potential quenched, with their atoms at rest after relaxations by a learned potential and then PBEsol. The cells' scatter leaves a value unsure by several per cent or more, in all the methods alike, so close members' order is unsure. We haven't tested the size of the glass's cell, or the speed of its quench. This method missed its lab check on glasses. r²SCAN (or PBEsol, for one with moments) was off by a factor of 1.5 on average, where our limit for passing is 1.35, against the measured resistivities of 14 amorphous alloys of transition metals with Si, Al or N. It was too low for 12 of them, and sevenfold too low for the richest in Si. It also put two of Ti with Si in the wrong order, among three pairs that differ only in composition. All were of two elements, only one had N, and none had Cu, Ru, Rh, Ir, B, C, O or two transition metals."], "members": [{"member": "10.0 at.% C", "r²SCAN": 163.0, "PBEsol": 155.0, "LDA": 153.0}, {"member": "25.0 at.% C", "r²SCAN": 166.0, "PBEsol": 161.0, "LDA": 160.0}, {"member": "40.0 at.% C", "note": "Up to 12 of a cell's light atoms ended within 1.6 Å of another, and so are bonded to each other.", "r²SCAN": 183.0, "PBEsol": 177.0, "LDA": 176.0}], "agreement": {"margin": 10.0, "all methods": {"on_each_member's_sign": {"agree": 3, "disagree": 0}, "on_each_pair's_order": {"agree": 2, "disagree": 0, "too_close_to_tell": 1}}, "PBEsol against r²SCAN": {"on_each_member's_sign": {"agree": 3, "disagree": 0}, "on_each_pair's_order": {"agree": 2, "disagree": 0, "too_close_to_tell": 1}, "mean_difference": -6.33, "mean_absolute_difference_as_percent_of_the_mean_size": 3.7, "mean_absolute_difference_in_changes_between_members_as_percent_of_their_mean_size": 15.0}, "LDA against r²SCAN": {"on_each_member's_sign": {"agree": 3, "disagree": 0}, "on_each_pair's_order": {"agree": 2, "disagree": 0, "too_close_to_tell": 1}, "mean_difference": -7.67, "mean_absolute_difference_as_percent_of_the_mean_size": 4.5, "mean_absolute_difference_in_changes_between_members_as_percent_of_their_mean_size": 20.0}}}]}